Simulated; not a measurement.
{"material": "amorphous SiO₂/largely crystalline HfO₂ with an oxide layer of V, at 3.6×10¹⁴ cations/cm²", "family": "thinner and thicker dipole layers between amorphous silica and largely crystalline hafnia", "design": {"dopant": "V", "codopant": null, "share": 50, "cations": 4}, "added_cations_1e14_per_cm2": {"V": 3.63}, "method": "Learned potentials made this structure. NEP89 quenched the two films, and PET-MAD relaxed them, and then, with every mass set to 25 u, melted the middle of the stack at 5000 K, held it at 3200 K for 4.5 ps, cooled it to 1400 K in 9 ps and then to 100 K, and relaxed it. r²SCAN at 500 eV (PAW, Γ point, dipole correction) then relaxed it for up to 12 steps, towards 0.12 eV/Å. Atoms tagged 0 stayed where the potentials put them, and those tagged 2 moved as one body. The undoped stacks' and crystalline oxides' values were calculated beforehand in the DFT code, with the same PAW files. A threshold shift is the vacuum step of a blank, which is the same stack with a layer of HfO₂, less this stack's. The blank's layer has as many cations as this one. What HSE06 adds to the blank is taken from a blank with eight. No cell was tested for whether bonds still join the silica to the hafnia.", "check_against_measurements": "At this dose the method failed its check. With La, Al and Y, mean shifts from the blank were 0.165 V off, where predicting no shift gives 0.166, though the three came out in the measured order. From the stack with no layer, which wasn't the check's zero, they were 0.05 V off. The measured values were interpolated or scaled from other doses, and the other elements and quantities are unchecked at this one. No measured shift was compared for V.", "limits": "There is no silicon channel, gate metal or fixed charge, and the layer was put at the interface by hand. The potentials have no explicit long-range electrostatics. PET-MAD's energies favour large dipoles more than r²SCAN's do, so it probably exaggerates differences between layers. The slab's free faces can set its gap. The melt's height is fixed by an assumed volume for each oxide, which the added thickness mostly repeats.", "note": "This is one small glass. Its step scatters from glass to glass by 0.6 to 1.2 V, depending on the layer, so only the mean of many is a prediction. A state's shares are as the DFT code divides it among the atoms, and another division would give other shares.", "zero_of_the_shifts": "The blank only adds HfO₂ to HfO₂, which should shift nothing, yet its vacuum step lies 0.21 ± 0.05 V from that of the stack with no layer, for an unknown cause. So the zero of these shifts is unsure by about that much, and those from the blank were mostly more negative than the measured ones. This layer's mean shift is negative from the blank and positive from the stack with no layer, so the calculation doesn't show which way it moves a threshold.", "threshold_shift_of_all_cells_V": {"mean": -0.183, "standard_error": 0.064, "cells": 127, "mean_from_the_stack_with_no_layer": 0.032}, "r2SCAN": {"vacuum_step_hafnia_less_silica_eV": -1.599, "slab_gap_eV": 2.345, "highest_filled_state_shares": {"Si": 0.0, "O": 0.95, "Hf": 0.05, "V": 0.0}, "lowest_empty_state_shares": {"Si": 0.0, "O": 0.26, "Hf": 0.04, "V": 0.7}, "threshold_shift_V": -0.225, "largest_force_left_eV_per_angstrom": 0.098, "dopants": {"V": {"effective_coordination_number": 3.92, "oxygen_bond_angstrom": 1.731, "share_of_its_oxygens_on_Si": 0.25, "share_of_its_oxygens_on_Hf": 0.69}}, "Si_O_Si_bridges": 45, "oxygens_on_one_Si": 6, "O_O_bonds": 0}, "structure_from_the_learned_potentials": {"cell_angstrom": [10.5, 10.5, 28.0], "elements": "Si O Si O O O O O O Si O O Si O O O Si O O O Si O O O Si O O O O O Si O Si Si Si Si Si Si O O O O O Si Si O O O Si O O Si O Si Si O O Si O Si O O O O Si O O O O O Si O O Hf O O O O O O O O Hf Hf O Hf O O Hf O O O O O O O O O Hf Hf Hf Hf Hf Hf Hf O Hf O O O O O Hf Hf Hf Hf O O O Hf O O O Hf O O O Hf O O O O O Hf Hf O O O O Hf O Hf O O O V O O O O O O O V O O V V", "tags": "00101001100001000111111100000101000011100011011011010110011001000110111021122122111211212121211222121211122111121121221122221122221212211212122111111111111111", "positions_angstrom": [[4.132, 8.754, 5.828], [2.688, 8.373, 5.126], [8.585, 9.828, 12.879], [7.721, 10.191, 6.189], [7.537, 9.736, 14.155], [3.812, 10.216, 6.436], [1.936, 1.716, 5.946], [4.038, 3.03, 10.048], [3.929, 9.148, 12.217], [5.612, 3.394, 6.54], [0.353, 2.418, 8.036], [10.269, 0.332, 6.542], [8.254, 7.881, 8.363], [9.622, 3.016, 10.191], [8.756, 3.938, 7.798], [3.432, 5.638, 8.246], [9.342, 2.672, 8.63], [1.598, 2.124, 10.483], [2.202, 6.949, 11.995], [6.663, 2.417, 10.576], [3.564, 7.755, 11.474], [5.85, 4.84, 10.415], [7.813, 2.794, 13.088], [1.288, 6.234, 9.663], [0.407, 1.832, 6.498], [3.043, 1.366, 8.216], [9.001, 9.326, 8.346], [4.945, 4.82, 6.116], [0.233, 7.231, 5.448], [8.417, 8.467, 12.104], [9.237, 6.753, 5.886], [3.318, 7.894, 9.853], [8.638, 3.799, 6.172], [2.546, 6.866, 8.871], [3.883, 5.871, 6.691], [1.753, 7.31, 5.973], [1.025, 6.071, 11.246], [7.051, 1.726, 12.016], [3.688, 0.579, 10.665], [9.83, 2.774, 5.671], [2.514, 5.866, 5.796], [5.71, 3.415, 8.144], [10.39, 2.479, 12.62], [0.446, 3.022, 11.185], [7.04, 8.724, 5.97], [2.665, 5.103, 14.971], [10.094, 9.942, 13.521], [8.46, 1.379, 8.152], [5.587, 3.395, 9.771], [8.203, 0.56, 11.912], [4.424, 7.41, 6.716], [8.48, 7.037, 11.386], [5.634, 8.903, 5.166], [5.831, 5.617, 11.835], [9.332, 2.861, 13.808], [9.16, 6.843, 7.509], [8.917, 5.226, 5.458], [3.042, 1.777, 9.804], [8.067, 7.281, 9.836], [3.354, 1.25, 6.647], [6.888, 8.104, 7.492], [10.003, 6.529, 11.581], [7.098, 3.296, 5.875], [4.581, 2.198, 6.136], [8.854, 0.055, 7.302], [1.069, 4.48, 11.541], [10.268, 4.64, 17.956], [1.863, 7.658, 7.593], [7.392, 6.058, 12.086], [4.914, 6.905, 11.622], [4.163, 0.277, 12.192], [8.114, 7.74, 5.223], [9.091, 1.535, 22.82], [3.436, 1.078, 15.364], [8.048, 5.003, 19.212], [6.282, 1.532, 22.87], [9.092, 5.037, 22.817], [5.768, 10.417, 18.048], [1.352, 3.283, 21.058], [3.848, 8.533, 22.821], [2.77, 1.5, 19.301], [5.47, 3.62, 18.308], [1.5, 8.532, 17.104], [10.386, 10.282, 22.446], [9.99, 4.04, 14.747], [3.417, 3.221, 18.508], [3.842, 1.54, 22.816], [2.835, 5.103, 19.176], [7.72, 1.534, 21.347], [4.355, 7.122, 14.296], [3.883, 6.782, 20.861], [5.938, 8.355, 16.089], [9.098, 8.535, 22.82], [6.49, 1.199, 15.7], [10.383, 8.494, 18.496], [3.839, 5.037, 22.821], [6.281, 5.033, 22.871], [3.877, 3.29, 20.861], [6.788, 5.022, 17.441], [5.136, 6.784, 22.446], [6.501, 8.327, 18.019], [2.471, 5.035, 21.345], [9.203, 3.089, 18.73], [9.536, 6.538, 18.505], [3.836, 10.318, 18.679], [6.602, 3.284, 21.057], [10.389, 6.784, 22.442], [4.27, 1.714, 17.256], [7.984, 8.598, 19.292], [7.875, 9.828, 16.946], [7.727, 1.495, 19.163], [9.128, 3.282, 20.863], [3.774, 6.876, 18.796], [0.94, 4.74, 16.1], [7.719, 5.034, 21.346], [6.33, 1.849, 17.633], [9.131, 10.282, 20.862], [1.033, 5.034, 22.868], [8.038, 6.716, 17.265], [9.238, 10.178, 18.551], [1.032, 1.533, 22.874], [6.288, 8.535, 22.872], [6.606, 10.283, 21.054], [5.132, 3.284, 22.444], [5.169, 4.741, 13.047], [7.849, 3.242, 17.186], [6.607, 6.785, 21.06], [5.139, 10.282, 22.445], [1.356, 10.284, 21.058], [3.882, 10.28, 20.864], [2.271, 8.647, 15.041], [9.132, 6.785, 20.86], [5.509, 5.019, 15.824], [2.475, 8.535, 21.347], [2.468, 1.534, 21.347], [4.909, 8.552, 19.187], [0.635, 6.65, 16.846], [1.358, 6.786, 21.052], [2.749, 10.2, 16.998], [10.382, 3.282, 22.447], [10.471, 9.904, 16.408], [7.724, 8.534, 21.348], [1.039, 8.532, 22.87], [2.458, 8.546, 19.07], [3.294, 0.924, 13.358], [3.918, 8.267, 15.311], [1.403, 1.213, 15.054], [10.208, 1.412, 18.452], [5.639, 6.404, 18.294], [4.724, 10.009, 15.061], [9.269, 1.576, 14.899], [4.161, 2.971, 14.861], [3.378, 7.438, 16.888], [4.321, 4.619, 14.64], [2.09, 3.471, 17.047], [5.7, 0.893, 12.428], [10.486, 0.36, 14.992], [6.641, 9.994, 15.591]]}, "structure_after_r2SCAN": {"cell_angstrom": [10.5, 10.5, 28.0], "elements": "Si O Si O O O O O O Si O O Si O O O Si O O O Si O O O Si O O O O O Si O Si Si Si Si Si Si O O O O O Si Si O O O Si O O Si O Si Si O O Si O Si O O O O Si O O O O O Si O O Hf O O O O O O O O Hf Hf O Hf O O Hf O O O O O O O O O Hf Hf Hf Hf Hf Hf Hf O Hf O O O O O Hf Hf Hf Hf O O O Hf O O O Hf O O O Hf O O O O O Hf Hf O O O O Hf O Hf O O O V O O O O O O O V O O V V", "tags": "00101001100001000111111100000101000011100011011011010110011001000110111021122122111211212121211222121211122111121121221122221122221212211212122111111111111111", "positions_angstrom": [[4.132, 8.754, 5.828], [2.688, 8.373, 5.126], [8.384, 9.739, 12.72], [7.721, 10.191, 6.189], [7.292, 9.596, 13.939], [3.812, 10.216, 6.436], [1.936, 1.716, 5.946], [3.943, 3.039, 10.043], [3.812, 9.109, 12.198], [5.612, 3.394, 6.54], [0.353, 2.418, 8.036], [10.269, 0.332, 6.542], [8.254, 7.881, 8.363], [9.579, 3.016, 10.186], [8.756, 3.938, 7.798], [3.432, 5.638, 8.246], [9.342, 2.672, 8.63], [1.535, 2.053, 10.488], [2.172, 6.863, 11.957], [6.519, 2.366, 10.514], [3.52, 7.702, 11.463], [5.791, 4.844, 10.327], [7.632, 2.74, 12.97], [1.283, 6.192, 9.635], [0.407, 1.832, 6.498], [3.043, 1.366, 8.216], [9.001, 9.326, 8.346], [4.945, 4.82, 6.116], [0.233, 7.231, 5.448], [8.33, 8.378, 11.951], [9.237, 6.753, 5.886], [3.289, 7.896, 9.853], [8.638, 3.799, 6.172], [2.546, 6.866, 8.871], [3.883, 5.871, 6.691], [1.753, 7.31, 5.973], [0.99, 5.999, 11.205], [6.874, 1.662, 11.934], [3.643, 0.519, 10.567], [9.83, 2.774, 5.671], [2.514, 5.866, 5.796], [5.71, 3.415, 8.144], [10.256, 2.407, 12.574], [0.392, 2.966, 11.18], [7.04, 8.724, 5.97], [2.4, 4.971, 14.752], [9.882, 9.889, 13.37], [8.46, 1.379, 8.152], [5.492, 3.389, 9.737], [8.006, 0.486, 11.778], [4.424, 7.41, 6.716], [8.429, 6.917, 11.321], [5.634, 8.903, 5.166], [5.764, 5.586, 11.756], [9.126, 2.786, 13.69], [9.16, 6.843, 7.509], [8.917, 5.226, 5.458], [2.982, 1.76, 9.789], [8.026, 7.174, 9.777], [3.354, 1.25, 6.647], [6.888, 8.104, 7.492], [9.957, 6.433, 11.536], [7.098, 3.296, 5.875], [4.581, 2.198, 6.136], [8.854, 0.055, 7.302], [1.04, 4.412, 11.534], [9.994, 4.472, 17.744], [1.863, 7.658, 7.593], [7.338, 5.956, 12.05], [4.927, 6.932, 11.57], [4.025, 0.229, 12.11], [8.114, 7.74, 5.223], [8.75, 1.343, 22.529], [3.154, 0.984, 15.166], [7.725, 4.824, 18.932], [5.941, 1.341, 22.579], [8.751, 4.845, 22.527], [5.466, 10.225, 17.745], [1.011, 3.092, 20.768], [3.506, 8.342, 22.53], [2.44, 1.31, 19.022], [5.163, 3.459, 18.014], [1.171, 8.379, 16.867], [10.045, 10.09, 22.156], [9.725, 3.98, 14.621], [3.121, 3.039, 18.268], [3.501, 1.348, 22.525], [2.518, 4.928, 18.888], [7.379, 1.343, 21.056], [4.01, 6.991, 14.055], [3.542, 6.591, 20.57], [5.644, 8.199, 15.79], [8.757, 8.344, 22.53], [6.188, 1.054, 15.436], [10.069, 8.333, 18.268], [3.498, 4.846, 22.531], [5.94, 4.841, 22.581], [3.536, 3.099, 20.57], [6.498, 4.864, 17.176], [4.795, 6.592, 22.156], [6.188, 8.155, 17.723], [2.13, 4.843, 21.054], [8.892, 2.925, 18.45], [9.222, 6.39, 18.252], [3.531, 10.141, 18.406], [6.261, 3.092, 20.767], [10.048, 6.592, 22.152], [3.976, 1.521, 17.054], [7.668, 8.395, 19.004], [7.581, 9.663, 16.676], [7.41, 1.311, 18.879], [8.787, 3.091, 20.573], [3.471, 6.7, 18.511], [0.696, 4.612, 15.904], [7.378, 4.843, 21.056], [6.032, 1.68, 17.356], [8.79, 10.091, 20.572], [0.692, 4.843, 22.578], [7.751, 6.541, 16.982], [8.92, 10.015, 18.302], [0.691, 1.341, 22.583], [5.948, 8.344, 22.582], [6.265, 10.091, 20.764], [4.791, 3.093, 22.154], [4.988, 4.668, 12.865], [7.542, 3.074, 16.904], [6.266, 6.594, 20.77], [4.798, 10.091, 22.154], [1.014, 10.093, 20.768], [3.541, 10.089, 20.573], [1.916, 8.501, 14.775], [8.791, 6.594, 20.57], [5.215, 4.958, 15.58], [2.134, 8.344, 21.056], [2.127, 1.343, 21.057], [4.6, 8.372, 18.908], [0.349, 6.5, 16.641], [1.017, 6.594, 20.762], [2.452, 10.018, 16.732], [10.041, 3.091, 22.156], [10.166, 9.779, 16.228], [7.383, 8.343, 21.057], [0.698, 8.341, 22.579], [2.141, 8.362, 18.802], [3.044, 0.899, 13.171], [3.564, 8.15, 15.058], [1.133, 1.118, 14.886], [9.892, 1.248, 18.21], [5.33, 6.233, 18.015], [4.411, 9.888, 14.847], [9.011, 1.501, 14.774], [3.94, 2.865, 14.68], [3.066, 7.296, 16.616], [4.058, 4.511, 14.411], [1.825, 3.277, 16.78], [5.532, 0.86, 12.403], [10.215, 0.278, 14.847], [6.334, 9.84, 15.344]]}, "run_times": ["melt and quench of 2 cells with the learned potential PET-MAD, 64 runs (158 atoms): 4,164 to 5,514 s each on 4 vCPUs (AMD EPYC).", "r²SCAN relaxation, 128 runs (158 atoms): 107 to 878 s each on 16 vCPUs (AMD EPYC, Intel Xeon).", "HSE06 single point, 4 runs (158 atoms): 490 to 1,251 s each on 16 vCPUs (AMD EPYC, Intel Xeon)."]}